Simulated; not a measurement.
{"title": "Dissociative adsorption, on bare α-quartz SiO₂(0001), closed by siloxane bridges: Ta(NMe₂)₅ dissociates at its bond to NMe₂", "sort": "dissociative adsorption", "process": "Steps of this sort occur in chemical vapour and atomic layer deposition. These molecules and this surface are one of many combinations that were calculated for comparison, and need not be a working process.", "equation": "Ta(NMe₂)₅ → Ta(NMe₂)₄* + NMe₂*", "notation": "A star marks what is bound to the surface. NMe₂ is dimethylamido.", "surface": "bare α-quartz SiO₂(0001), closed by siloxane bridges", "molecules": ["Ta(NMe₂)₅, pentakis(dimethylamido)tantalum (PDMAT)"], "series": [{"series": "on several surfaces: Ta(NMe₂)₅ dissociates at its bond to NMe₂", "what_changes": "the surface", "here": "bare α-quartz SiO₂(0001), closed by siloxane bridges"}], "method": {"slab": "The slab was cut from the bulk crystal, with five planes of Si. Its lowest layers are held at the bulk's places, and their cut bonds are capped with OH. Its top was annealed with the learned potential PET-MAD-S 1.6, and r²SCAN+rVV10 then chose among several forms. The cell has r²SCAN+rVV10's own lattice constants. Its highest filled level lies at its back. For this record DFT relaxed all but the 56 held atoms of the slab's 126 (Si₃₅H₁₄O₇₇), in a periodic cell of 12.88 by 12.88 Å at 120° (1.44 nm²) that is 30 Å high. Any DFT that went into making the slab beforehand, as for its lattice constants, was done in our DFT code, another plane-wave PAW code.", "dft": "Plane-wave PAW DFT in VASP 6.6.1, with a cutoff of 500 eV, the Γ point alone, Gaussian smearing of 0.01 eV and a dipole correction. Each gas is one molecule in a box, at the same cutoff. The PAW datasets are VASP's C_GW_new, H_GW, N_GW_new, O_GW_new, Si and Ta_sv_GW, whose projectors are applied in real space on slabs. Structures were converged on r²SCAN+rVV10's own forces, to 0.03 eV/Å unless a doubt says otherwise, by our optimiser, in which a learned potential only chooses the next point. Each energy is then a single point from a fresh start, with its total moment held at a whole number. Where a closed shell on a slab had orbitals that polarise easily, or a narrow gap, a start with opposed moments was tried too, and a triplet if that won, if the gap was narrow or, in r²SCAN+rVV10, if one atom had filled and empty levels close together. A molecule with a small gap was tried at other total moments. Other methods began from r²SCAN+rVV10's moments, and on a slab kept an open shell's total. The lowest state is given, and that search can miss a lower one. The values in HSE06-D3(BJ), rev-vdW-DF2 and RPBE are such single points on r²SCAN+rVV10's structures, and not those methods' own minima or saddles. RPBE has no dispersion term, so can put a state that dispersion binds, as it does a large adsorbed molecule, far too high. Short launches in RPBE start each run, seed its spins, and print the charges of r²SCAN+rVV10's orbitals, which they then hold still. Their energies and forces, of which VASP can warn, aren't used.", "search": "Paths were searched with the potential PET-MAD (PET-MAD-S 1.6, learned from r²SCAN without spin), with D3(BJ) added. From 4 choices of reacting atoms it relaxed 224 poses with the bonds half made, tried to climb from 34 of them to saddles, and drove the bonds from 20 other starts, and found 8 paths, repeats included. A second learned potential made 170 further searches for saddles and relaxed 200 poses of the adsorbed gas. 4 of the lowest paths were then tried in DFT. The record gives one that runs downhill from the gas if there is one, and otherwise the lowest, preferring those without side reactions. Each saddle has a negative curvature in DFT, and was followed down on both sides. A lower path, or another reaction altogether, may exist. Any barrier between the gas and the path's start wasn't searched for in DFT.", "zero_point_terms": "They are harmonic, from the vibrations of 20 atoms at and around the reacting bonds, with all the others held. Each is for r²SCAN+rVV10's own states, and needn't suit a method whose value is between others. None is given for a value whose free molecule isn't wholly among those atoms. DFT's are from central differences of 0.03 Å, which soften the turning of an X–H, so that a free H₂'s or HF's reads up to about 200i cm⁻¹. "}, "known_errors": ["This sort of step missed our check against measurements. Against 2 measured activation energies of water's and methanol's sticking on Si(001), with zero-point terms added, r²SCAN+rVV10 was off by 0.45 eV on average (123% of their mean size), and too low in each. On the same structures the error was 0.27 eV (74%) in HSE06-D3(BJ), 0.33 eV (92%) in rev-vdW-DF2, 0.15 eV (40%) in RPBE. An apparent activation energy of sticking is only a rough measure of the saddle's energy from the gas. No precursor was checked. These checks, and any counts of repeated searches, are from calculations in our DFT code, another code. On our DFT code's structures for 81 cases, VASP's barriers and energies differed from that code's by a mean 0.016 eV in r²SCAN+rVV10 (1.4% of their mean size), by 0.009 eV or less in HSE06-D3(BJ) and RPBE (under 1%), and by 0.031 eV in rev-vdW-DF2 (3%). In the 38 quickest of 64 cases that were repeated whole, r²SCAN+rVV10's values differed by a median 0.013 eV (1%). But three of those searches ended with another path or site, and had values up to fourfold, or 1.5 eV, apart.", "In 97 random steps of this kind, searched with one potential, a second search with twice the tries found a path more than 0.1 eV lower, or one with no barrier, in 16, where barriers averaged 0.9 eV. Three slower ones hadn't ended, and neither search can find a mechanism that wasn't among its routes.", "In our DFT code, a finer k-mesh moved barriers and reaction energies by under 0.01 eV on average (under 1%), and by 0.17 eV at most.", "Energies are electronic ones, extrapolated to no smearing, with no zero-point, thermal or entropy terms and no spin–orbit coupling. They hold for this slab and coverage, and the slab's size wasn't varied for this case."], "doubts": ["This face is a dense and perfect network, which holds both Si atoms of an opened bridge close together. So a high energy here is probably mostly strain, and says little about an amorphous film's siloxane bridges."], "reacting_bonds": {"site_and_mechanism": "with the molecule's Ta brought to an O atom bonded to two Si, and its N to a Si atom bonded to four O, across the bond between those", "bonds_to_form": ["Ta127–O76", "N138–Si69"], "bonds_to_break": ["Ta127–N138", "O76–Si69"]}, "outcome": "One saddle was found on the path.", "values": [{"quantity": "barrier", "definition": "The energy of the saddle less that of the adsorbed complex. The path itself starts 0.03 eV above the latter, and no barrier between those two was calculated.", "eV": {"r²SCAN+rVV10": 3.55, "HSE06-D3(BJ)": 3.59, "rev-vdW-DF2": 3.4, "RPBE": 4.86}, "agreement": "The slab's 3 methods with dispersion span 0.19 eV, or 5% of r²SCAN+rVV10's value.", "zero_point_term_to_add_eV": {"r²SCAN+rVV10": 0.01}}, {"quantity": "saddle's energy from the gas", "definition": "The energy of the saddle less that of the reactants apart. It's negative where the saddle lies below the gas's level.", "eV": {"r²SCAN+rVV10": 2.87, "rev-vdW-DF2": 2.78, "RPBE": 5.3}}, {"quantity": "reverse barrier", "definition": "The energy of the saddle less that of the path's end.", "eV": {"r²SCAN+rVV10": 0.13, "HSE06-D3(BJ)": 0.17, "rev-vdW-DF2": 0.16, "RPBE": 0.42}, "agreement": "The slab's 3 methods with dispersion span 0.04 eV, or 31% of r²SCAN+rVV10's value.", "zero_point_term_to_add_eV": {"r²SCAN+rVV10": -0.02}}, {"quantity": "largest rise", "definition": "Each method's own largest rise from one state to a later one, between the reactants and the products, among the states that it calculated. In r²SCAN+rVV10 it's from the adsorbed complex to the saddle.", "eV": {"r²SCAN+rVV10": 3.55, "HSE06-D3(BJ)": 3.59, "rev-vdW-DF2": 3.4, "RPBE": 5.3}, "agreement": "The slab's 3 methods with dispersion span 0.19 eV, or 5% of r²SCAN+rVV10's value.", "zero_point_term_to_add_eV": {"r²SCAN+rVV10": 0.01}}, {"quantity": "adsorption energy", "definition": "The energy of the adsorbed complex less that of the reactants apart. It's negative where the gas binds, before it reacts. Only places near the reacting sites were searched.", "eV": {"r²SCAN+rVV10": -0.68, "HSE06-D3(BJ)": -0.85, "rev-vdW-DF2": -0.62, "RPBE": 0.45}, "agreement": "The slab's 3 methods with dispersion agree on the sign, and span 0.23 eV, or 34% of r²SCAN+rVV10's value. RPBE, without dispersion, has the opposite sign to r²SCAN+rVV10."}, {"quantity": "reaction energy"}], "notes": ["A separate search over sites and conformers found no product of this equation alone that lies more than 0.05 eV below this path's.", "No rate is given, since the barrier or the vibrations that were calculated don't support one.", "HSE06-D3(BJ)'s exact exchange is on VASP's coarser grid (PRECFOCK = Fast). "], "states": {"about": "All of these are r²SCAN+rVV10's, unless a key names another method. An atom's number is its place in the cell, and a bonded neighbour is any atom within about 1.3 times the sum of the covalent radii, which at a saddle can be a mere contact. Energies count from the surface before the step, with any arriving gas far away. An imaginary wavenumber is from DFT's curvature along a direction that the optimiser's model gave, so its size is roughly a lower limit. A slab's gap and edges are those of the whole thin slab at its k-points, surface states and underside included, so they aren't the material's own. Where a molecule has no bound empty level, its LUMO is a state of its box. The dipole is the whole cell's, and is positive where its positive end is on top. Bader's charges are from VASP's smooth valence density, in basins that critic2 found, and in tests lay up to 0.23 e from those of our DFT code (about 6% of Si's, and 10% of H's). ", "in_order": [{"state": "the surface before the step", "is": "a minimum", "lengths_Å": {"O76–Si69": 1.6}, "bonded_neighbours_Å": {"Si69": "O76 1.60, O125 1.61, O81 1.61, O60 1.62", "O76": "Si69 1.60, Si91 1.61"}, "bader_charges_e": {"Si69": 3.24, "O76": -1.62}, "gap_eV": {"r²SCAN+rVV10": 6.52, "HSE06-D3(BJ)": 7.71}, "band_edges_from_the_vacuum_eV": {"r²SCAN+rVV10": {"highest_filled": -8.78, "lowest_empty": -2.26}, "HSE06-D3(BJ)": {"highest_filled": -9.71, "lowest_empty": -2.0}}, "dipole_e_Å": -0.36}, {"state": "the arriving gas", "is": "a molecule of TaC₁₀H₃₀N₅", "lengths_Å": {"Ta127–N138": 2.04}, "bonded_neighbours_Å": {"Ta127": "N156 1.99, N129 2.03, N165 2.03, N138 2.04, N147 2.04", "N138": "C139 1.44, C137 1.45, Ta127 2.04"}, "bader_charges_e": {"Ta127": 2.56, "N138": -1.27}, "homo_lumo_gap_eV": {"r²SCAN+rVV10": 3.61, "HSE06-D3(BJ)": 4.43}}, {"state": "the adsorbed complex", "is": "a minimum off the path, the lowest that was found with the gas whole, which may lie at another site", "energy_eV": -0.68, "lengths_Å": {"Ta127–N138": 1.98, "H135–Si69": 3.13, "H149–Si67": 3.17}, "bonded_neighbours_Å": {"Si67": "O74 1.60, O123 1.61, O79 1.61, O58 1.62", "Si69": "O76 1.60, O125 1.61, O81 1.61, O60 1.62", "Ta127": "N138 1.98, N156 2.03, N147 2.03, N165 2.05, N129 2.05", "H135": "C130 1.10", "N138": "C139 1.45, C137 1.45, Ta127 1.98", "H149": "C146 1.09"}, "bader_charges_e": {"Si67": 3.24, "Si69": 3.24, "Ta127": 2.57, "H135": -0.06, "N138": -1.3, "H149": 0.03, "sum over the atoms from the gas": 0.03}, "gap_eV": {"r²SCAN+rVV10": 2.32, "HSE06-D3(BJ)": 3.16}, "dipole_e_Å": -0.23}, {"state": "the path's start", "is": "a minimum", "energy_eV": -0.65, "lengths_Å": {"Ta127–O76": 4.82, "N138–Si69": 4.47, "Ta127–N138": 2.05, "O76–Si69": 1.6}}, {"state": "the saddle", "is": "a saddle", "energy_eV": 2.87, "lengths_Å": {"Ta127–O76": 2.13, "N138–Si69": 1.71, "Ta127–N138": 4.02, "O76–Si69": 2.33}, "angles_deg": {"N138–Ta127–O76": 47, "Si69–O76–Ta127": 135, "Ta127–N138–Si69": 81, "O76–Si69–N138": 95}, "bonded_neighbours_Å": {"Si69": "O125 1.61, O81 1.64, O60 1.77, N138 1.71", "O76": "Si91 1.62, Ta127 2.13", "Ta127": "N147 1.95, N156 2.02, N129 2.02, N165 2.03, O76 2.13", "N138": "C139 1.45, C137 1.46, Si69 1.71"}, "bader_charges_e": {"Si69": 3.17, "O76": -1.5, "Ta127": 2.59, "N138": -1.54, "sum over the atoms from the gas": 0.09}, "gap_eV": {"r²SCAN+rVV10": 3.28, "HSE06-D3(BJ)": 4.16}, "dipole_e_Å": 0.51}, {"state": "the path's end", "is": "a minimum", "lengths_Å": {"Ta127–O76": 2.08, "N138–Si69": 1.71, "Ta127–N138": 4.83, "O76–Si69": 3.19}, "bonded_neighbours_Å": {"Si69": "O125 1.61, O81 1.63, O60 1.71, N138 1.71", "O76": "Si91 1.59, Ta127 2.08", "Ta127": "N147 1.96, N129 1.99, N165 2.00, N156 2.04, O76 2.08", "N138": "C137 1.46, C139 1.46, Si69 1.71"}, "bader_charges_e": {"Si69": 3.17, "O76": -1.48, "Ta127": 2.61, "N138": -1.57, "sum over the atoms from the gas": 0.06}, "gap_eV": {"r²SCAN+rVV10": 3.19, "HSE06-D3(BJ)": 4.08}, "dipole_e_Å": 0.35}]}, "structures": {"about": "Positions in Å of the reacting groups and the atoms that hold them, with the vacuum along +z. The slab is periodic in its plane, so two bonded atoms may be printed a cell apart. The minima and saddles are r²SCAN+rVV10's.", "the path's start": "O60 6.79 5.03 11.68; Si69 6.91 5.10 13.30; O76 7.95 6.26 13.71; O81 5.46 5.39 13.92; Si91 7.87 7.81 13.29; O125 7.44 3.68 13.85; Ta127 6.67 5.95 18.34; C128 3.66 5.67 18.74; N129 4.70 6.31 17.95; C130 4.13 6.97 16.81; H131 3.10 4.93 18.16; H132 4.09 5.17 19.61; H133 2.94 6.42 19.10; H134 4.90 7.40 16.17; H135 3.44 7.78 17.11; H136 3.54 6.27 16.19; C137 5.29 3.55 16.81; N138 6.39 4.05 17.62; C139 7.32 2.96 17.82; H140 5.66 3.09 15.89; H141 4.60 4.35 16.54; H142 4.72 2.77 17.35; H143 8.19 3.27 18.39; H144 7.67 2.54 16.86; H145 6.83 2.13 18.36; C146 8.06 8.49 17.09; N147 6.96 7.92 17.84; C148 6.02 8.98 18.15; H149 8.74 7.73 16.72; H150 8.64 9.21 17.70; H151 7.69 9.06 16.22; H152 6.52 9.76 18.75; H153 5.17 8.61 18.71; H154 5.65 9.48 17.24; C155 6.89 4.61 21.05; N156 6.65 5.83 20.31; C157 6.36 6.95 21.19; H158 7.10 3.78 20.37; H159 6.01 4.34 21.66; H160 7.75 4.72 21.73; H161 7.19 7.12 21.90; H162 6.21 7.87 20.62; H163 5.45 6.76 21.79; C164 9.66 6.24 18.80; N165 8.65 5.65 17.95; C166 9.25 5.11 16.75; H167 9.21 6.67 19.70; H168 10.39 5.48 19.12; H169 10.23 7.03 18.29; H170 9.76 5.88 16.15; H171 10.01 4.34 16.99; H172 8.49 4.64 16.12", "the saddle": "O60 6.37 4.39 12.14; Si69 6.56 4.85 13.84; O76 7.49 6.71 14.90; O81 5.21 5.78 13.78; Si91 7.77 7.75 13.69; O125 8.16 4.84 13.60; Ta127 7.62 7.38 16.92; C128 5.00 6.41 18.38; N129 5.66 6.98 17.23; C130 4.65 7.39 16.26; H131 4.27 5.64 18.08; H132 5.71 5.95 19.07; H133 4.43 7.18 18.92; H134 5.10 7.79 15.36; H135 3.99 8.15 16.70; H136 4.01 6.55 15.96; C137 5.16 3.79 16.05; N138 6.38 3.93 15.27; C139 7.46 3.32 16.03; H140 4.78 2.76 16.01; H141 4.37 4.46 15.72; H142 5.38 4.03 17.09; H143 8.43 3.44 15.57; H144 7.28 2.25 16.18; H145 7.51 3.79 17.03; C146 8.88 10.09 16.69; N147 7.65 9.32 16.76; C148 6.50 10.21 16.87; H149 9.75 9.44 16.56; H150 9.01 10.68 17.62; H151 8.85 10.79 15.84; H152 6.57 10.82 17.78; H153 5.56 9.65 16.90; H154 6.46 10.90 16.02; C155 8.41 6.14 19.67; N156 7.80 7.23 18.93; C157 7.18 8.17 19.84; H158 8.90 5.43 18.99; H159 7.65 5.59 20.24; H160 9.15 6.51 20.39; H161 7.95 8.66 20.46; H162 6.64 8.94 19.29; H163 6.48 7.68 20.52; C164 10.55 7.26 17.80; N165 9.54 6.73 16.90; C166 10.05 5.53 16.27; H167 10.15 8.07 18.42; H168 10.94 6.48 18.48; H169 11.40 7.64 17.22; H170 11.08 5.68 15.92; H171 10.08 4.68 16.98; H172 9.44 5.26 15.41", "the path's end": "O60 6.28 4.14 12.10; Si69 6.43 4.53 13.76; O76 8.11 6.91 15.07; O81 5.25 5.65 13.79; Si91 8.02 7.83 13.77; O125 8.00 4.83 13.63; Ta127 8.48 7.61 16.99; C128 6.54 6.03 18.84; N129 6.80 6.73 17.60; C130 5.60 6.74 16.77; H131 6.21 4.99 18.66; H132 7.43 5.99 19.47; H133 5.73 6.52 19.41; H134 5.78 7.25 15.82; H135 4.79 7.26 17.30; H136 5.26 5.73 16.54; C137 5.15 3.29 15.98; N138 6.34 3.66 15.23; C139 7.51 3.23 15.99; H140 4.86 2.24 15.80; H141 4.29 3.92 15.76; H142 5.36 3.39 17.05; H143 8.45 3.55 15.55; H144 7.53 2.14 16.10; H145 7.46 3.67 17.00; C146 9.11 10.51 16.67; N147 8.06 9.51 16.74; C148 6.74 10.11 16.83; H149 10.09 10.03 16.53; H150 9.15 11.10 17.60; H151 8.95 11.18 15.82; H152 6.64 10.70 17.75; H153 5.96 9.36 16.82; H154 6.57 10.80 15.99; C155 9.87 7.05 19.75; N156 8.99 7.88 18.95; C157 8.29 8.80 19.82; H158 10.34 6.28 19.15; H159 9.31 6.56 20.56; H160 10.65 7.65 20.25; H161 9.00 9.42 20.40; H162 7.64 9.47 19.25; H163 7.66 8.27 20.56; C164 11.56 7.61 17.22; N165 10.35 6.94 16.79; C166 10.59 5.55 16.45; H167 11.33 8.57 17.67; H168 12.11 7.02 17.96; H169 12.23 7.77 16.36; H170 11.47 5.45 15.80; H171 10.77 4.93 17.34; H172 9.74 5.15 15.90"}, "run_times": ["search for the step's paths with the learned potential PET-MAD and D3(BJ) (172 atoms): 17,904 s on 16 vCPUs (AMD EPYC).", "first guesses at the step's saddles with the learned potential PET-MAD and D3(BJ) (172 atoms): 1,145 s on 16 vCPUs (AMD EPYC).", "searches for saddles and their ends with a learned potential, and not DFT, 3 runs (172 atoms): 57 to 483 s each on one shared H100.", "turning groups about their bonds, with no energies: 5 s on 4 vCPUs (AMD EPYC).", "relaxations with a learned potential, and not DFT, 2 runs (172 atoms): 22 to 120 s each on one shared H100.", "checks of the proposed structures with the learned potential PET-MAD and D3(BJ), 2 runs (172 atoms): 32 to 619 s each on 8 vCPUs (AMD EPYC).", "r²SCAN+rVV10 relaxation in VASP, with the learned potential PET-MAD choosing the steps, 9 runs (126 to 172 atoms): 758 to 3,697 s each on 32 vCPUs (AMD EPYC, Intel Xeon).", "r²SCAN+rVV10 single point in VASP, after a rough start in RPBE, 12 runs (126 to 172 atoms): 276 to 4,258 s each on 32 vCPUs (AMD EPYC, Intel Xeon).", "r²SCAN+rVV10 relaxation of a molecule in VASP, with the learned potential PET-MAD choosing the steps (46 atoms): 4,478 s on 8 vCPUs (AMD EPYC).", "r²SCAN+rVV10 single point of a molecule in VASP, after a rough start in RPBE (46 atoms): 8,019 s on 8 vCPUs (AMD EPYC).", "r²SCAN+rVV10 search for saddles and their ends in VASP, with the learned potential PET-MAD choosing the steps (172 atoms): 12,308 s on 32 vCPUs (AMD EPYC).", "search for the lowest product with the learned potential PET-MAD and D3(BJ) (172 atoms): 1,881 s on 16 vCPUs (AMD EPYC).", "rev-vdW-DF2 single point of a molecule in VASP, after a rough start in RPBE (46 atoms): 3,005 s on 8 vCPUs (AMD EPYC).", "RPBE single point of a molecule in VASP, after a rough start in RPBE (46 atoms): 2,698 s on 8 vCPUs (Intel Xeon).", "HSE06-D3(BJ) single point of a molecule in VASP, after a rough start in RPBE (46 atoms): 326 s on 8 vCPUs (AMD EPYC).", "rev-vdW-DF2 single point in VASP, after a rough start in RPBE, 4 runs (126 to 172 atoms): 330 to 1,375 s each on 16 vCPUs (AMD EPYC, Intel Xeon).", "RPBE single point in VASP, after a rough start in RPBE, 4 runs (126 to 172 atoms): 301 to 920 s each on 16 vCPUs (AMD EPYC).", "HSE06-D3(BJ) single point in VASP, after a rough start in RPBE, 4 runs (126 to 172 atoms): 473 to 5,755 s each on 32 vCPUs (AMD EPYC, Intel Xeon).", "r²SCAN+rVV10 force constants by finite differences in VASP, 4 runs (126 to 172 atoms): 5,720 to 19,628 s each on 32 vCPUs (AMD EPYC).", "r²SCAN+rVV10 force constants by finite differences in VASP (46 atoms): 8,923 s on 8 vCPUs (AMD EPYC)."]}